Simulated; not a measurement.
{"formula": "ZnCoP2O7", "space_group": "P2_1/c", "property": "orbital make-up of the electronic states", "method": {"name": "r²SCAN+U (U = 2.3 eV on Co), with Löwdin's projections of the states", "program": "our DFT code", "known_error": "In our tests on eleven compounds of Cr to Ni, VASP's U, which acts on other orbitals than our DFT code's, gave the d states 1 to 9 points more of the valence edge, in one made the lowest empty state another band's, and moved the d states' centre up by up to 0.4 eV and the anion's p down by up to 0.6 in the five where those were compared, while another choice of orbitals often changes a share by 10 to 60% of itself."}, "notes": ["Our DFT code projects the states on free atoms' orbitals, made orthogonal by Löwdin's method, and our own script averages over energy, so counts and shares are approximate.", "A shell's centre is the mean energy of the middle 80% of its filled states, over all its element's atoms, and its marks are the means around their 10% and 90% points. Its count includes its share of the bonds, so a formally empty shell has one too.", "What a shell has below the lowest energy that is counted, as in the 2s bands of N, O and F, is left out, so its count can be short.", "In our tests against measurement (in arXiv:1505.05245 and arXiv:2007.11150), r²SCAN put the d states of Zn and Cd 1.6 to 3.2 eV too high.", "Energies are from the valence-band top, and states are counted down to −12 eV, or −17 for Zn 3d. A shell may have gaps between its marks, so its centre is a mean and needn't be a level. Weight in a distant band can pull a mark far out, and the centre too.", "The U lowers the filled states of the shell that it acts on and raises the empty ones, so these figures depend on its size.", "The shares of the highest filled and the lowest empty state are means over any states that are degenerate with them. Those within 0.3 eV can differ, since a flatter band nearby can outweigh that state.", "The rest of the states lies in shells that aren't named, such as most elements' outer s, or in no orbital, as between the atoms. Most metals' empty p shells aren't projected on, so their neighbours' counts and shares take in part of that weight.", "The remaining notes are on the crystal's structure and ground state.", "In our tests on oxides, the gap in r²SCAN with a U missed measured ones by 0.5 eV on average, and was about as often too wide as too narrow.", "r²SCAN+U can choose the wrong magnetic order, or give one to a crystal that really has none."], "caution": "The crystal's structure or ground state is in some doubt; see the notes after the results.", "values": {"filled_shells": {"Zn 3d": {"electrons_per_atom": 10.0, "centre_eV": -4.46, "lower_mark_eV": -5.9, "upper_mark_eV": -2.5}, "Co 3d": {"electrons_per_atom": 7.2, "centre_eV": -2.31, "lower_mark_eV": -5.2, "upper_mark_eV": -0.2}, "P 3p": {"electrons_per_atom": 1.1, "centre_eV": -6.12, "lower_mark_eV": -9.8, "upper_mark_eV": -2.7}, "O 2p": {"electrons_per_atom": 5.1, "centre_eV": -3.73, "lower_mark_eV": -7.6, "upper_mark_eV": -1.1}}, "shares_within_0.3_eV_of_the_valence_band_top_percent": {"Co 3d": 66, "O 2p": 32, "Zn 3d": 1, "the rest": 1}, "shares_within_0.3_eV_of_the_conduction_band_bottom_percent": {"Co 3d": 95, "O 2p": 2, "the rest": 3}, "shares_of_the_highest_filled_state_percent": {"Co 3d": 60, "O 2p": 38, "Zn 3d": 1, "the rest": 1}, "shares_of_the_lowest_empty_state_percent": {"Co 3d": 96, "O 2p": 1, "the rest": 2}}, "structure": {"cell": {"a": 6.991, "b": 8.36, "c": 9.011, "beta": 113.16}, "sites": [["Zn", "4e", 0.1947, 0.058, 0.3161], ["Co", "4e", 0.2685, 0.0737, 0.8926], ["P", "4e", 0.0321, 0.7236, 0.9681], ["P", "4e", 0.4385, 0.7318, 0.258], ["O", "4e", 0.0179, 0.0899, 0.6566], ["O", "4e", 0.0543, 0.6135, 0.3997], ["O", "4e", 0.1237, 0.2317, 0.4515], ["O", "4e", 0.2493, 0.6692, 0.0999], ["O", "4e", 0.3803, 0.2398, 0.2965], ["O", "4e", 0.385, 0.61, 0.8097], ["O", "4e", 0.474, 0.5985, 0.3818]], "relaxed_in": "r²SCAN+U (U = 2.3 eV on Co)", "starting_structure": "a calculated one from the Materials Project"}, "ground_state": {"method": "r²SCAN+U", "program": "our DFT code", "energy_above_hull_meV_per_atom": 0, "magnetic_order": "antiferromagnetic"}, "notes_on_the_results": {"notes": ["The remaining notes are on the crystal's structure and ground state.", "Learned potentials relaxed some other structures of this formula and put them higher, and DFT didn't calculate them, so one may still be lower.", "The electrons with a U may settle in several states, and this is the lowest that a search found in this cell."]}, "run_times": {"this_property": ["Our DFT code, r²SCAN+U single point with density of states (44 atoms, 36 k-points, 441-point k-mesh for the density of states, spin-polarised): 4.8 min on 16 vCPUs (AMD EPYC)."]}}